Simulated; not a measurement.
{"formula": "La4Ga2O9", "space_group": "P2_1/c", "property": "spin–orbit splittings at the band edges", "method": {"name": "r²SCAN with spin–orbit coupling", "program": "dft", "known_error": "In our tests on 11 semiconductors with no atom heavier than tellurium, r²SCAN's split-off energies were typically 5% under the measured ones (in Carrier and Wei, arXiv:cond-mat/0403409), while its gaps are usually too narrow, and its spin splittings have had only one test against measurement (Sakano et al., arXiv:1205.3005)."}, "notes": ["The bands, and so the gap, were made self-consistent with spin–orbit coupling, with no atom moved.", "The crystal has an inversion, which with time reversal keeps every level twofold, so no band's spins are split.", "The remaining notes are on the crystal's structure and ground state.", "The gap in r²SCAN is typically 20 to 30% too narrow, by our tests."], "structure": {"cell": {"a": 7.985, "b": 11.212, "c": 11.615, "beta": 109.49}, "sites": [["La", "4e", 0.0222, 0.0982, 0.2867], ["La", "4e", 0.1665, 0.6233, 0.5734], ["La", "4e", 0.336, 0.1242, 0.915], ["La", "4e", 0.4745, 0.5847, 0.1915], ["Ga", "4e", 0.1537, 0.1894, 0.6185], ["Ga", "4e", 0.2787, 0.6922, 0.8704], ["O", "4e", 0.0707, 0.0094, 0.8992], ["O", "4e", 0.0659, 0.7479, 0.883], ["O", "4e", 0.1369, 0.2281, 0.4626], ["O", "4e", 0.2039, 0.037, 0.6776], ["O", "4e", 0.2675, 0.7194, 0.2333], ["O", "4e", 0.2769, 0.5365, 0.8237], ["O", "4e", 0.285, 0.2182, 0.2487], ["O", "4e", 0.4246, 0.0017, 0.105], ["O", "4e", 0.4234, 0.7329, 0.0222]], "relaxed_in": "r²SCAN", "starting_structure": "a measured one from the Crystallography Open Database"}, "values": {"r²SCAN_gap_without_the_coupling_eV": 4.34, "r²SCAN_gap_with_the_coupling_eV": 4.33, "valence_top_at": "Γ", "conduction_bottom_at": "Γ", "valence_spin_splitting_meV": 0, "valence_spin_splitting_coefficient_α_eV_Å": 0, "conduction_spin_splitting_meV": 0, "conduction_spin_splitting_coefficient_α_eV_Å": 0}, "ground_state": {"method": "r²SCAN", "program": "dft", "energy_above_hull_meV_per_atom": 0, "magnetic_order": "none"}, "notes_on_the_results": {"notes": ["Without the coupling, neither edge is a threefold level that lies clear of the other bands, so no split-off energy is given."]}, "run_times": {"this_property": ["r²SCAN+SOC single point with band energies (60 atoms, 12 k-points, with a search for the band edges over many further k-points): 2.0 min on 16 vCPUs (AMD EPYC)."]}}